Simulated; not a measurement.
{"formula": "Mn2FeN2", "space_group": "I4/mmm", "property": "magnetocrystalline anisotropy and orbital moments", "method": {"name": "r²SCAN with spin–orbit coupling, by second variation with a local stand-in for r²SCAN's exchange–correlation kernel in the spins' response", "program": "dft", "known_error": "On 20 ferromagnetic metals in our tests, given their measured structures and orders, it had the measured easy direction for 15 and the anisotropy constant within a factor of two for 10, but another order can reverse its sign."}, "notes": ["In the calculated order, spins are opposed in all of the Fe–Mn pairs at 2.86 Å and in all of the Mn–Mn pairs at 2.90 Å. The real crystal's pattern can be another.", "Orbital moments are means over a site's atoms, within atomic spheres, in second variation, and positive where parallel to the atom's spin.", "The finest k-mesh has 10,800 points, with 67 empty bands and a smearing of 0.1 eV.", "The anisotropy is for 0 K, and includes the dipolar energy. We haven't tested the orbital moments against measurements.", "The remaining notes are on the crystal's structure and ground state.", "r²SCAN can give a metal moments that are too large, or that the real one lacks, and can choose the wrong order.", "r²SCAN's large moments on Mn made several metals' volumes over 5% too large in our tests.", "r²SCAN puts the magnetic metals Cr, Fe and Co too low in energy beside many of their compounds, so this crystal's energy above the hull may be too high."], "caution": "The crystal's structure or ground state is in some doubt; see the notes after the results.", "structure": {"cell": {"a": 2.942, "c": 11.865}, "sites": [["Mn", "4e", 0, 0, 0.3352], ["Fe", "2a", 0, 0, 0], ["N", "4e", 0, 0, 0.1586]], "relaxed_in": "r²SCAN", "starting_structure": "a calculated one from the Materials Project"}, "values": {"anisotropy_constant_MJ_per_m3": 1.66, "anisotropy_energy_meV_per_magnetic_atom": 0.18, "easy_axis": "c", "direction_is_clear_of_the_k_point_error": true, "orbital_moments_μB": {"spins along c": {"Mn": -0.004, "Fe": 0.092, "N": -0.004}, "spins along a": {"Mn": -0.002, "Fe": 0.024, "N": 0.001}}}, "ground_state": {"method": "r²SCAN", "program": "dft", "energy_above_hull_meV_per_atom": 8, "magnetic_order": "antiferromagnetic"}, "notes_on_the_results": {"notes": ["Spin–orbit coupling is added to the collinear state by second variation. In r²SCAN the spin moments within atomic spheres are Mn ±3.36, Fe ±2.54, N ±0.04 μB. The magnetic atoms are taken to be those of Mn and Fe.", "The easy axis is c. Spins at right angles to it, along a, cost 0.178 meV per magnetic atom more, so K = 1.66 MJ/m³, to within about 0.15 from the k-points and their smearing.", "In meV per magnetic atom, the energy along a less that along c is made of +0.278 from spin–orbit coupling in second variation and −0.100 from the dipolar fields of every atom's moment (without a sample's shape). Half the change in each element's spin–orbit energy is Mn +0.021, Fe +0.256, N −0.003. That splits what two elements cause together equally between them, and would add up to the first part if second order were exact.", "The remaining notes are on the crystal's structure and ground state.", "The crystal's relaxation began in space group Pmmn with 10 atoms in the primitive cell, and ended within 0.03 Å of the higher symmetry of space group I4/mmm.", "Learned potentials relaxed some other structures of this formula and put them higher, and DFT didn't calculate them, so one may still be lower."]}, "run_times": {"this_property": ["r²SCAN single point with force-theorem magnetic anisotropy (10 atoms, 400 k-points, spin-polarised): 50 s on 4 vCPUs (AMD EPYC).", "r²SCAN single point with force-theorem magnetic anisotropy, 2 runs (10 atoms, 400 k-points, spin-polarised): 57 s (3,200-point k-mesh for the non-self-consistent bands) and 2.6 min (10,800-point k-mesh for the non-self-consistent bands) on 16 vCPUs (AMD EPYC).", "pymatgen, Ewald sums of magnetic dipoles: 1 s on 4 vCPUs (AMD EPYC).", "Together these used 60 vCPU-minutes."]}}